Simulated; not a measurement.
{"formula": "Li3Sr2YbBiSb2", "space_group": "Amm2", "property": "Bader charges", "method": {"name": "r²SCAN+rVV10, with Bader's analysis of the density", "program": "our DFT code", "known_error": "In our tests on over 100 crystals, our DFT code's and VASP's mean charges of an element differed by 0.01 e in the median, and by about 0.3 e at most, in perchlorates, where our DFT code's match a calculation with all the electrons."}, "notes": ["A Bader charge is not an oxidation state: in a salt it's usually smaller, and in an alloy it also counts how the atoms share the space.", "Our own script averages the atoms' charges, and gives any maximum of the density on a bond between two like atoms of a non-metal or metalloid to those atoms.", "The values leave out spin–orbit coupling.", "The remaining notes are on the crystal's structure and ground state.", "r²SCAN binds trivalent Yb too weakly, by about 0.6 eV for each Yb atom beyond its usual error, and divalent YbCl₂ by 0.4, in our tests against measurement.", "r²SCAN puts ytterbium's filled 4f states too high, so the real gap may be much wider than r²SCAN's."], "values": {"mean_charges_e": {"Li": 0.86, "Sr": 1.35, "Yb": 1.31, "Bi": -2.29, "Sb": -2.16}, "mean_basin_volumes_Å3": {"Li": 4.3, "Sr": 21.0, "Yb": 20.1, "Bi": 62.7, "Sb": 52.9}}, "structure": {"cell": {"a": 4.684, "b": 13.276, "c": 7.831}, "sites": [["Li", "2a", 0, 0, 0], ["Li", "4d", 0, 0.1177, 0.3652], ["Sr", "4e", 0.5, 0.2155, 0.024], ["Yb", "2b", 0.5, 0, 0.6635], ["Bi", "2b", 0.5, 0, 0.2535], ["Sb", "4d", 0, 0.1591, 0.7387]], "relaxed_in": "r²SCAN+rVV10", "starting_structure": "a calculated one from the Open Quantum Materials Database"}, "ground_state": {"method": "r²SCAN+rVV10", "program": "our DFT code", "energy_above_hull_meV_per_atom": 27, "magnetic_order": "none"}, "notes_on_the_results": {"notes": ["The remaining notes are on the crystal's structure and ground state.", "Spin–orbit coupling takes the ground state's density of states at the Fermi level from 0.00 to 0.29 per eV per atom."]}, "run_times": {"this_property": ["Our DFT code, r²SCAN+rVV10 single point with Bader charges (9 atoms, 360 k-points): 14 s on 16 vCPUs (AMD EPYC)."]}}